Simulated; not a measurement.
{"material": "amorphous Al₇₀Ta₂₁La₉ oxide", "family": "amorphous high-κ oxides", "design": {"base": "Al", "second": "La", "second_percent": 9, "third": "Ta", "third_percent": 21, "fourth": null, "fourth_percent": 0, "nitrogen": 0}, "nominal_atomic_percent": {"Al": 25.83, "La": 3.32, "O": 63.1, "Ta": 7.75}, "method": "One cell of this glass, which learned potentials quenched from the melt and DFT then relaxed. One cell's values scatter about the glass's. Springs kept the hot anions from pairing. So fast a quench leaves more disorder than a real glass has, and the composition may really crystallise or unmix. VASP then calculated the cells in r²SCAN+rVV10 at one k-point, without spin. A cell counts as relaxed if no force is over 0.15 eV/Å. A learned potential proposes how the ions follow a strain or a field, and directions in which it slides are pinned. That can leave one cell's modulus a fifth too high. The moduli are Voigt's averages, an upper bound. Neighbours are counted within 1.32 times the cation's usual distance to its three nearest anions, and their means are over the cations. The mean bond length averages each kind of bond's median. The formation energy is from the elements' crystals and molecules, whose runs had their own cutoff and k-meshes, with no correction. The electrons' responses are plain r²SCAN's. The spectrum is of independent electrons on a finer mesh, with the empty bands raised by HSE06's shift. Tauc's line is fitted where α is 30,000 to 200,000 per cm, and no gap is given where it ends well below the cells' lowest transitions. The index is at 633 nm, from ε∞ in a finite field, with that spectrum's dispersion.", "check_against_measurements": {"summary": "Against measurements on dense films and bulk glasses of oxides and oxynitrides, this method's mean error, and its root-mean-square error in a change, were: density 1% low and 5% (45 cases); Young's modulus 18% low and 21% (29 cases); index 1% high and 3% (34 cases); dielectric constant κ 3% low and 37% (76 cases); Tauc gap 13% low and 23% (31 cases, and 1 with no value). Over amorphous materials of all sorts, they were 1% high and 2% for 50 bond lengths, and 1% high and 13% for 53 coordination numbers. No formation energy or thermal conductivity was compared.", "properties": {"density": {"bar": "met", "least_change_taken_as_resolved": "12%"}, "Young's modulus": {"bar": "missed, with an error in a change of 21% (23% among films), against a bar of 11% and 64% for predicting no change", "least_change_taken_as_resolved": "26%"}, "refractive index": {"bar": "missed, with an error in a change of 4.1% among films, against a bar of 3.5% and 19% for predicting no change", "least_change_taken_as_resolved": "7%"}, "dielectric constant κ": {"bar": "missed, with an error in a change of 37% (45% among films), against a bar of 15% and 90% for predicting no change", "least_change_taken_as_resolved": "57%"}, "Tauc gap": {"bar": "missed, with an error in a change of 23%, against a bar of 9% and 39% for predicting no change", "least_change_taken_as_resolved": "26%"}, "mean bond length": {"bar": "missed, with an error in a change of 2.7% among films, against a bar of 2% and 22% for predicting no change", "least_change_taken_as_resolved": "4%"}, "mean coordination number": {"bar": "missed, with an error in a change of 13% (15% among films), against a bar of 10% and 69% for predicting no change", "least_change_taken_as_resolved": "17%"}}}, "atoms_in_the_cell": {"Al": 27, "La": 3, "O": 65, "Ta": 8}, "density_g_per_cm3": 4.903, "youngs_modulus_gpa": 122.269, "mean_coordination": 5.026, "mean_bond_length_angstrom": 1.942, "formation_energy_ev_per_atom": -3.189, "static_dielectric_constant": 12.623, "refractive_index": 1.844, "tauc_gap_ev": 4.727, "bulk_modulus_gpa": 89.571, "shear_modulus_gpa": 48.043, "electronic_dielectric_constant": 3.311, "hse06_gap_between_levels_at_gamma_ev": 4.458, "failures": [], "structure_from_the_learned_potential": {"cubic_cell_side_angstrom": 10.702, "positions_angstrom": {"Al": [[7.214, 8.179, 7.986], [7.112, 4.572, 1.779], [0.985, 5.897, 5.635], [4.78, 1.114, 2.145], [5.145, 4.567, 8.055], [6.144, 7.668, 4.085], [0.791, 0.417, 0.116], [4.67, 5.533, 5.715], [2.278, 9.461, 2.002], [8.427, 0.661, 9.395], [8.808, 3.16, 5.83], [6.252, 1.997, 10.396], [2.641, 7.358, 10.19], [3.936, 10.631, 10.248], [1.259, 3.288, 1.237], [7.444, 5.969, 9.645], [0.002, 5.627, 10.614], [9.769, 9.556, 7.534], [10.414, 10.47, 3.429], [8.457, 8.378, 4.932], [9.264, 5.618, 7.828], [0.773, 7.663, 8.135], [7.217, 9.991, 2.687], [1.091, 8.713, 5.068], [1.417, 6.949, 2.59], [6.695, 9.573, 10.421], [10.005, 5.138, 3.096]], "La": [[8.948, 2.009, 1.593], [9.611, 8.597, 0.732], [6.071, 0.391, 7.027]], "O": [[10.036, 8.961, 4.425], [4.681, 2.638, 2.986], [5.251, 7.767, 2.579], [0.607, 1.724, 1.198], [7.287, 6.119, 0.783], [3.536, 9.627, 5.891], [1.936, 8.39, 3.486], [2.271, 2.11, 3.933], [9.24, 5.737, 9.628], [4.807, 1.351, 5.231], [7.18, 8.82, 1.277], [6.268, 4.771, 9.287], [4.918, 7.181, 5.243], [6.355, 0.741, 2.675], [9.602, 4.138, 4.621], [4.717, 1.304, 0.372], [6.77, 7.695, 9.757], [2.982, 3.461, 1.153], [4.198, 6.673, 10.514], [1.126, 1.175, 9.136], [3.861, 0.499, 8.598], [9.085, 3.909, 7.438], [2.653, 5.738, 2.712], [9.204, 2.317, 9.687], [7.751, 6.499, 7.785], [2.16, 7.246, 5.887], [8.891, 10.317, 2.484], [0.566, 9.942, 1.912], [5.534, 8.612, 7.436], [4.232, 4.448, 4.453], [1.52, 4.271, 5.514], [7.298, 0.546, 0.142], [4.042, 3.249, 8.349], [1.126, 6.628, 9.648], [6.959, 9.273, 4.295], [10.175, 1.516, 3.705], [10.079, 8.49, 8.928], [1.282, 10.487, 4.613], [6.835, 3.977, 3.524], [5.343, 5.295, 1.766], [6.886, 3.117, 0.826], [2.681, 8.139, 8.479], [0.567, 8.97, 6.799], [1.247, 3.373, 8.073], [7.329, 2.233, 5.613], [10.33, 2.212, 6.175], [2.16, 7.902, 1.092], [7.706, 6.899, 4.355], [9.801, 10.641, 10.479], [8.339, 8.876, 6.648], [0.629, 3.881, 2.822], [8.855, 4.422, 2.003], [6.71, 1.672, 8.71], [5.753, 4.241, 6.331], [9.439, 0.565, 7.857], [0.506, 4.04, 10.633], [10.65, 6.412, 1.568], [0.011, 6.299, 7.097], [2.409, 10.348, 0.301], [7.489, 9.819, 8.828], [0.301, 6.353, 4.051], [4.978, 9.29, 10.676], [2.456, 1.489, 6.421], [4.181, 5.983, 7.357], [3.533, 10.658, 2.847]], "Ta": [[5.652, 7.222, 0.841], [3.869, 4.408, 2.468], [2.672, 2.02, 8.144], [0.634, 2.897, 4.545], [10.349, 2.393, 8.206], [3.015, 0.561, 4.729], [5.791, 3.039, 4.681], [3.803, 8.016, 6.863]]}}, "structure_relaxed_by_dft": {"cubic_cell_side_angstrom": 10.715, "positions_angstrom": {"Al": [[7.233, 8.198, 8.002], [7.117, 4.578, 1.773], [0.995, 5.905, 5.64], [4.787, 1.114, 2.149], [5.141, 4.581, 8.07], [6.145, 7.661, 4.086], [0.779, 0.416, 0.124], [4.635, 5.528, 5.719], [2.285, 9.474, 2.007], [8.438, 0.659, 9.404], [8.814, 3.189, 5.852], [6.256, 1.995, 10.401], [2.648, 7.376, 10.199], [3.928, 10.64, 10.26], [1.252, 3.283, 1.239], [7.46, 5.986, 9.655], [0.009, 5.641, 10.626], [9.789, 9.567, 7.541], [10.432, 10.475, 3.433], [8.465, 8.395, 4.942], [9.289, 5.641, 7.845], [0.782, 7.681, 8.146], [7.219, 9.996, 2.701], [1.096, 8.724, 5.073], [1.426, 6.961, 2.588], [6.695, 9.588, 10.439], [10.017, 5.141, 3.094]], "La": [[8.925, 1.992, 1.606], [9.61, 8.602, 0.735], [6.097, 0.384, 7.016]], "O": [[10.048, 8.971, 4.437], [4.693, 2.637, 2.99], [5.25, 7.767, 2.582], [0.568, 1.731, 1.194], [7.296, 6.126, 0.784], [3.557, 9.644, 5.889], [1.94, 8.397, 3.489], [2.269, 2.111, 3.93], [9.256, 5.747, 9.648], [4.821, 1.359, 5.232], [7.172, 8.838, 1.288], [6.275, 4.795, 9.292], [4.922, 7.177, 5.251], [6.361, 0.737, 2.696], [9.609, 4.138, 4.619], [4.731, 1.288, 0.375], [6.796, 7.713, 9.78], [2.983, 3.401, 1.164], [4.203, 6.679, 10.505], [1.12, 1.188, 9.162], [3.855, 0.491, 8.612], [9.1, 3.932, 7.461], [2.652, 5.735, 2.655], [9.204, 2.313, 9.702], [7.777, 6.522, 7.801], [2.169, 7.259, 5.884], [8.896, 10.317, 2.5], [0.565, 9.952, 1.911], [5.548, 8.607, 7.452], [4.223, 4.451, 4.442], [1.523, 4.274, 5.509], [7.307, 0.549, 0.139], [4.045, 3.255, 8.355], [1.123, 6.661, 9.668], [6.956, 9.273, 4.305], [10.186, 1.5, 3.726], [10.076, 8.488, 8.925], [1.289, 10.493, 4.606], [6.826, 4.005, 3.519], [5.342, 5.295, 1.74], [6.877, 3.122, 0.821], [2.684, 8.153, 8.487], [0.578, 8.988, 6.808], [1.254, 3.372, 8.07], [7.343, 2.25, 5.613], [10.331, 2.231, 6.192], [2.178, 7.918, 1.092], [7.728, 6.914, 4.344], [9.811, 10.639, 10.484], [8.347, 8.9, 6.656], [0.621, 3.884, 2.82], [8.862, 4.425, 2.002], [6.705, 1.661, 8.714], [5.732, 4.249, 6.336], [9.461, 0.564, 7.869], [0.557, 4.068, 10.632], [10.664, 6.423, 1.57], [0.029, 6.307, 7.11], [2.403, 10.376, 0.311], [7.495, 9.834, 8.845], [0.314, 6.35, 4.051], [4.975, 9.298, 10.682], [2.46, 1.464, 6.428], [4.168, 5.992, 7.364], [3.539, 10.67, 2.844]], "Ta": [[5.651, 7.22, 0.838], [3.867, 4.396, 2.456], [2.676, 2.021, 8.158], [0.625, 2.895, 4.542], [10.361, 2.392, 8.224], [3.021, 0.563, 4.74], [5.794, 3.05, 4.681], [3.816, 8.028, 6.869]]}}, "run_times": ["melt and quench on the learned potential PET-MAD-S 1.6 (with VASP's single points, to correct its pressure), 6 runs (97 to 103 atoms): 3,765 to 4,231 s each on 4 vCPUs (Intel Xeon).", "r²SCAN+rVV10 relaxation in VASP, 6 runs (97 to 103 atoms): 319 to 1,975 s each on 16 vCPUs (AMD EPYC).", "r²SCAN response to a field in VASP, 4 runs (97 to 103 atoms): 877 to 3,168 s each on 16 vCPUs (AMD EPYC, Intel Xeon).", "r²SCAN+rVV10 force constants in VASP, 4 runs (97 to 103 atoms): 534 to 998 s each on 16 vCPUs (AMD EPYC, Intel Xeon).", "r²SCAN+rVV10 elastic constants in VASP, 6 runs (97 to 103 atoms): 874 to 1,215 s each on 16 vCPUs (AMD EPYC, Intel Xeon).", "HSE06 levels in VASP, 4 runs (97 to 103 atoms): 163 to 229 s each on 16 vCPUs (AMD EPYC).", "r²SCAN optical spectrum in VASP, 4 runs (97 to 103 atoms): 595 to 933 s each on 16 vCPUs (AMD EPYC, Intel Xeon)."]}